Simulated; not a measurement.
{"formula": "BaPdO2", "space_group": "Cmcm", "property": "dielectric response", "method": {"name": "r²SCAN perturbation theory, at 0 K", "program": "dft", "known_error": "In our tests against measurements, in r²SCAN, electronic permittivities under 5, in transition metals' compounds, were typically 10% off (4 crystals), and static ones under 20 were 4% off (85, mostly measured at room temperature)."}, "notes": ["The indices and the reflectance, at normal incidence, hold well below the gap and above the vibrations, and the polarisability is by Clausius and Mossotti's relation. A single permittivity is a mean over directions, and the single index and the reflectance follow from the mean electronic permittivity. The principal indices are listed lowest first, and the birefringence is their spread.", "Tensors have x along a and y in the plane of a and b, and a Born tensor is that of the atom at its site's listed position, with a row for each direction of the field.", "The listed frequencies are harmonic, at Γ and transverse, with each degenerate set given once. Stability away from Γ wasn't calculated.", "The remaining notes are on the crystal's structure and ground state.", "In our tests on compounds of Rh, Ir, Pd, Pt or Au with oxygen or a halogen, the gap in r²SCAN was typically 30 to 50% narrower than HSE06's, which may itself be too wide."], "caution": "Some of these results are doubtful; see the notes after them.", "structure": {"cell": {"a": 4.553, "b": 11.133, "c": 5.998}, "sites": [["Ba", "4c", 0, 0.1889, 0.25], ["Pd", "4c", 0, 0.4938, 0.25], ["O", "8f", 0, 0.376, 0.5103]], "relaxed_in": "r²SCAN", "starting_structure": "a calculated one, made by putting other elements into a structure from the Materials Project or the Crystallography Open Database and relaxing it with the learned potential PET-OMat"}, "values": {"static_permittivity": 9.77, "electronic_permittivity": 4.48, "ionic_permittivity": 5.29, "refractive_index": 2.12, "principal_refractive_indices": [1.911, 2.122, 2.3], "birefringence": 0.39, "reflectance_below_the_gap": 0.128, "electronic_polarisability_Å3_per_formula_unit": 9.75, "static_permittivity_tensor": [[7.98, 0, 0], [0, 9.74, 0], [0, 0, 11.6]], "electronic_permittivity_tensor": [[3.65, 0, 0], [0, 4.5, 0], [0, 0, 5.29]], "born_charges_e": [{"site": "Ba", "mean": 2.8, "tensor": [[2.83, 0, 0], [0, 3.19, 0], [0, 0, 2.37]]}, {"site": "Pd", "mean": 1.35, "tensor": [[-0.72, 0, 0], [0, 1.33, 0], [0, 0, 3.43]]}, {"site": "O", "mean": -2.07, "tensor": [[-1.06, 0, 0], [0, -2.26, 0.02], [0, -0.21, -2.9]]}], "infrared_active_frequencies_cm-1": [91, 125, 156, 289, 420, 477, 513, 576], "permittivity_that_each_adds": [1.14, 1.13, 1.18, 0.31, 0.04, 0.55, 0.92, 0.01], "other_optical_frequencies_cm-1": [93, 107, 120, 138, 151, 170, 200, 279, 290, 464, 481, 492, 533], "highest_polar_longitudinal_frequency_cm-1": 638}, "ground_state": {"method": "r²SCAN", "program": "dft", "energy_above_hull_meV_per_atom": 21, "magnetic_order": "none"}, "notes_on_the_results": {"notes": ["The k-mesh may be coarse for the vibrations. It wasn't refined further, since a small error in their forces would change the static permittivity by under 4%.", "Of the 5.29 that the ions add to the mean permittivity, 1.18 comes from the vibration at 156 cm⁻¹ (kinetic energy 50% Ba, 40% Pd and 10% O), 1.14 from that at 91 cm⁻¹ (50% Ba and 42% Pd) and 1.13 from that at 125 cm⁻¹ (49% Ba and 48% Pd). The polar vibrations' mean frequency, weighted by what each adds and taken over inverse squares, is 141 cm⁻¹.", "The lowest optical vibration's kinetic energy is 50% Ba and 42% Pd, and the highest one's 100% O.", "The structure's symmetry forbids piezoelectricity.", "The remaining notes are on the crystal's structure and ground state.", "The crystal lies 21 meV per atom above another structure of this formula, one from our own calculations in space group Pnma."]}, "run_times": {"this_property": ["r²SCAN DFPT Γ-point phonons, permittivity and Born charges with their ground state (8 atoms, 96 k-points, further k-points of its own for the field's response): 17 s on 16 vCPUs (AMD EPYC)."]}}